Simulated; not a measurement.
{"formula": "Ag2ZnF8", "space_group": "P2_1/c", "property": "lattice thermal conductivity", "of": {"temperature_K": 600}, "method": {"name": "the phonons' Boltzmann equation with three-phonon, four-phonon and isotope scattering, and wave-like tunnelling between branches, on forces from r²SCAN", "program": "The DFT code, phono3py 4.13 and FourPhonon 1.3, with our own scripts for the force constants", "known_error": "In our tests near 300 K, some in PBEsol, crystals that were too anharmonic for this method or had imaginary modes came out at 0.3 to 4 times the measured value."}, "notes": ["The crystal is taken as perfectly ordered, and any mixing of its elements on one kind of site, as in a solid solution, would usually lower the conductivity, and greatly if their masses differ widely.", "An element's sites are numbered in the order in which the structure lists them.", "Wavevectors q are in the reciprocal axes of the conventional cell.", "The remaining notes are on the crystal's structure and ground state.", "In our tests on oxides and fluorides of Cu or Ag that is beyond divalent, the gap in r²SCAN was typically 45 to 65% narrower than HSE06's, which may itself be too wide."], "caution": "Some of these results are doubtful; see the notes after them.", "values": {"conductivity_W_per_m_K": null}, "structure": {"cell": {"a": 5.497, "b": 5.165, "c": 10.981, "beta": 108.86}, "sites": [["Ag", "4e", 0.359, 0.2246, 0.3254], ["Zn", "2a", 0, 0, 0], ["F", "4e", 0.0577, 0.1423, 0.1795], ["F", "4e", 0.1582, 0.1997, 0.4419], ["F", "4e", 0.3353, 0.6925, 0.5319], ["F", "4e", 0.4421, 0.7347, 0.2881]], "relaxed_in": "r²SCAN", "starting_structure": "a guess, made by putting other elements into another crystal's structure, and relaxing or resizing it with learned potentials"}, "ground_state": {"method": "r²SCAN", "program": "dft", "energy_above_hull_meV_per_atom": 0, "magnetic_order": "none"}, "notes_on_the_results": {"notes": ["The conductivity isn't settled, since at 600 K the calculated widths of its phonons are on average 9.6% of their frequencies, and we trust this perturbation theory only up to 8%. The fitted force constants give no imaginary phonon.", "The solution itself came to 1.09 W/(m K), as a mean over directions. That and the figures below may be far off, and count as no values. In our tests, crystals that were too anharmonic mostly came out at 0.4 to 0.9 times their measured conductivities, but CuI at 4 times. The force constants were fitted to the forces in 70 randomly displaced supercells, with Born charges found by perturbation theory with r²SCAN.", "By direction, the solution came to 1.37 W/(m K) along a, 0.58 along b and 1.21 along c, and its principal values are 0.58, 1.16 and 1.54. The lowest lies along b.", "The heat capacity is 2.95 MJ/(m³ K). In displacements as large as classical thermal motion's, the cubic forces are 29% of the harmonic ones. The strongest bonds set that figure, which says little of a loosely held atom. Over all the modes, most of which carry little heat, the phonons' widths are on average 9.6% of their frequencies. Four-phonon collisions make 28% of the scattering of those that carry the heat.", "Half of the heat is carried by phonons below 38 cm⁻¹, and nine tenths below 178, in a spectrum that reaches 623 and whose widest gap runs from 366 to 444. Half is carried by free paths of over 4.9 nm, in modes that hold 0.94% of the heat capacity. Half is carried by phonons that are faster than 1.8 km/s, and half by those that live longer than 2.7 ps. These medians follow whichever modes still carry the heat, so more scattering can raise them. Those figures are of the mean over directions. In the worst one, half of the heat is carried by modes that hold 0.60% of the heat capacity, and the carriers' velocities have a median component that way of 1.0 km/s, and their lifetimes a median of 2.5 ps. In the best, those are 0.90%, 1.5 km/s and 2.1 ps.", "By frequency, in steps of 50 cm⁻¹ from zero, the shares of the heat are 62, 21, 5, 3, 2, 0, 0, 0, 0 and 2%, with 4% above 500. By branch, counted from the lowest at each wavevector, the first 6 carry 21, 27, 17, 6, 3 and 2%, and the other 60 together 24%.", "These are the 8 modes with the largest shares of the heat on this mesh of 405 wavevectors, each with its number of equivalent wavevectors, its frequency, speed and lifetime, and their joint share: branch 2 at q = (0, 0, 1/5), ×2, 17 cm⁻¹, 2.9 km/s, 20 ps, 3.2%; branch 2 at q = (1/9, 0, 0), ×2, 19 cm⁻¹, 2.8 km/s, 17 ps, 2.8%; branch 3 at q = (1/9, 0, 0), ×2, 28 cm⁻¹, 3.8 km/s, 6.1 ps, 1.8%; branch 3 at q = (1/9, 1/9, 0), ×4, 31 cm⁻¹, 3.3 km/s, 4.4 ps, 1.8%; branch 2 at q = (1/9, 0, −1/5), ×2, 14 cm⁻¹, 1.8 km/s, 23 ps, 1.6%; branch 3 at q = (0, 0, 1/5), ×2, 26 cm⁻¹, 3.9 km/s, 5.7 ps, 1.6%; branch 1 at q = (0, 1/9, 1/5), ×4, 18 cm⁻¹, 2.1 km/s, 9.7 ps, 1.6%; branch 3 at q = (0, 1/9, 1/5), ×4, 32 cm⁻¹, 3.2 km/s, 4.2 ps, 1.5%. The modes nearest Γ also stand for the longer waves that the mesh misses, so their shares, and those of the lowest frequencies, depend on the mesh. The four-phonon rates are sampled at random, so the lifetime and share of a mode that is scattered mostly that way can be far off.", "It would be 24% higher without four-phonon scattering, the same with one isotope of each element, and the same by relaxation times, which treat every collision as resisting the flow. Tunnelling between modes gives 44% of it, or 0.48 W/(m K), which is left out of the shares of the heat above. Our own correction for the longest sound waves, which phono3py's mesh samples poorly, gives 7% of the conductivity. In grains of 100 nm, whose walls scatter every phonon, it is 1.03 W/(m K), or 94% as much. That includes 0.49 W/(m K) of tunnelling, which was calculated again with the walls' scattering added to the modes' widths. Of the heat in those grains, tunnelling aside, half is carried below 43 cm⁻¹ and nine tenths below 198, and the lowest three branches carry 61%. With tunnelling, the conductivity within such a grain is 1.29 W/(m K) along a, 0.55 along b and 1.13 along c. Tunnelling isn't calculated again for the mean values without four-phonon scattering and with one isotope of each element, but is held at 0.48 W/(m K).", "By the fitted force constants, the lowest optical mode at Γ is 40 cm⁻¹, with 59% of its kinetic energy on Ag and 41% on F (24% on F4 and 11% on F1); and the lowest mode of the waves that double the cell, at q = (0, 0, 1/2), is 29 cm⁻¹, moving the atoms mostly along b, with 50% of its kinetic energy on Ag, 38% on F (11% on F4) and 12% on Zn. Under 40 cm⁻¹ the fit can be off by tens of cm⁻¹, and can hide a weak instability. A mode can be low because its atoms are heavy, so these shares needn't show which atom is held most loosely.", "At 600 K its phonons are strongly damped. Heat then also shifts their frequencies, which is left out, and can change the value by a third or more.", "A separate calculation of its harmonic spectrum, by frozen waves, found no imaginary mode at its own wavevectors."]}, "run_times": {"this_property": ["Drawing of randomly displaced supercells: 2 s on 4 vCPUs (AMD EPYC).", "r²SCAN single point, 74 runs: from 12 s (66 atoms, 12 k-points) to 46 s (110 atoms, 12 k-points) on 16 vCPUs, summing to 28 min.", "r²SCAN DFPT permittivity and Born charges with their ground state (22 atoms, 90 k-points, further k-points of its own for the field's response): 60 s on 16 vCPUs (AMD EPYC).", "phono3py and FourPhonon, phonon Boltzmann transport with three-phonon scattering and randomly sampled four-phonon processes, after a fit of force constants to given forces (22 atoms, 405 three-phonon q-points): 13 min on 16 vCPUs (AMD EPYC).", "Together these used 11 vCPU-hours."]}}